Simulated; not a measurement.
{"material": "amorphous Ba₀.₈Nb₀.₂O₁.₃ on GaN", "family": "amorphous insulators on GaN and silicon carbide", "design": {"channel": "GaN", "host": "Ba", "guest": "Nb", "share": 0.2, "nitrogen": 0}, "what": "band alignment of amorphous Ba₀.₈Nb₀.₂O₁.₃ on GaN(0001)", "method": "The line-up is the mean of 10 stacks in r²SCAN, and the insulator's edges are the median of 6 vibrating cells in dielectric-dependent PBE0. All were quenched with the learned potential PET-MAD. The channel's edges are HSE06's, with spin–orbit coupling. The code is our DFT code, but for the channel's lattice and spin–orbit shift and the permittivity, which are VASP's. The interfaces are abrupt, with no interlayer. A stack has a gap if r²SCAN gives it over 0.3 eV at its one k-point. The others are averaged in, and the barriers are unsound if they are the majority. VASP is version 6.6.1, in our patched build r9 for the channel, and our patched build r10 for the permittivity. Stacks and cells of the glass are tested by their structures, with limits of our own, and those that fail are left out of the means. A stack fails if no chain of bonds leads through its insulator, if it holds a molecule of N₂, or if it partly crystallised. A cell of the glass fails for either of the last two reasons, and also counts as partly crystallised if neighbouring cations' bond-order vectors q₆ overlap by over 0.5 on average. One with a bond between two anions is also run in r²SCAN on 2×2×2 k-points, and fails unless it has a gap of at least 0.5 eV there. Any that fail several tests are counted under only one. The method's own check against measurements was made without these tests. In 1 of the 6 cells of the glass that count, the relaxation stopped with a force of over 0.1 eV/Å left. The largest is 0.21 eV/Å. PET-MAD gives forces in two ways, as the gradient of its energy and by a quicker direct prediction, which needn't agree with it. The glass alone was quenched with the gradient. The stacks, and the glasses in the method's own check against measurements, were quenched with the direct forces. On average, the middles of the stacks' films are 87% as dense as the glass. The optical permittivity is from r²SCAN in VASP.", "check_against_measurements": {"summary": "Barriers for holes were compared with 18 photoemission values from three groups, mostly of simple oxides on GaN. A change of insulator within one group's values was 0.63 eV off, against 1.03 eV for predicting no change, but among the metal oxides alone it was hardly better than predicting no change. Barriers for electrons failed the same check (1.6 eV off, no better than no change), and oxynitrides, the interface's own dipole and the other properties are unchecked.", "properties": {"barrier for holes": {"bar": "missed, with an error in a change of 0.63 eV, where 0.5 was allowed and predicting no change gives 1.03", "least_change_taken_as_resolved": "0.65 eV"}}, "failed": {"barrier for electrons": "an error in a change of 1.63 eV, against a bar of 0.50 and 1.60 for predicting no change"}}, "known_limit": "Against 12 measured cases on GaN and SiC, ten of this method's conduction edges were within about 0.8 eV, as often high as low. MgO's was about 3 eV too low, and that of an oxide of Al and Ti 1.5 eV too high. So a change in the barrier for electrons between insulators was no better than predicting none.", "caveats": ["By our own rule, a cell is partly crystallised if its cations' strongest Bragg peak is over half a perfect crystal's. Glassy ones have 0.15 to 0.4 of it, and some lie between.", "The hybrid's gaps of these glasses can miss those of real films by about 2 eV either way. Silica's is 9.9 eV against a measured 8.9 (Afanas'ev and Stesmans, 2000), and MgO's barriers on GaN are 2.3 eV for holes and 0.1 for electrons, against a measured 1.2 and 2.8 (Supardan and colleagues, 2019)."], "percent_of_stacks_with_a_gap": 100.0, "channel_gap_ev": 3.154, "values": {"electron_barrier_ev": 1.574, "hole_barrier_ev": -0.06, "insulator_gap_ev": 4.668, "density_g_cm3": 4.786, "optical_permittivity": 3.315}, "standard_errors_of_sampling": {"electron_barrier_ev": 0.166, "hole_barrier_ev": 0.169, "insulator_gap_ev": 0.06, "density_g_cm3": 0.054, "optical_permittivity": 0.027}, "tests_of_the_structures": {"stacks": {"calculated": 10, "passed": 10}, "cells_of_the_glass": {"calculated": 6, "passed": 6}}, "definitions": "The barrier for holes is the channel's valence edge less the insulator's, and that for electrons is the insulator's conduction edge less the channel's. By our own rule, the glass's valence edge passes over one filled level for every 20 anions, which in oxides usually puts it 0.2 to 0.7 eV under the highest, and with nitrogen can put it further. Its conduction edge passes over up to as many empty levels that are spread over fewer than ten atoms.", "run_times": ["r²SCAN and HSE06 on the channel's crystal in our DFT code (4 atoms): 11 s on 16 vCPUs (Intel Xeon).", "melt and quench of the insulator on the channel with PET-MAD, 10 runs (269 atoms): 1,080 to 2,506 s each on 16 vCPUs (AMD EPYC).", "r²SCAN relaxation of the stack in our DFT code, 10 runs (359 atoms): 585 to 1,638 s each on 16 vCPUs (Intel Xeon).", "melt, quench and vibrations of the glass with PET-MAD, on its energy's gradient, 6 runs (92 atoms): 3,452 to 3,531 s each on 4 vCPUs (AMD EPYC).", "r²SCAN relaxation of the glass in our DFT code, 6 runs (92 atoms): 336 to 816 s each on 16 vCPUs (AMD EPYC).", "levels of the glass in our DFT code, once with HSE06 and twice with dielectric-dependent PBE0, 6 runs (92 atoms): 296 to 708 s each on 16 vCPUs (AMD EPYC, Intel Xeon)."]}